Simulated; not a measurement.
{"formula": "BaZn3Ga2", "space_group": "C2/m", "property": "orbital make-up of the electronic states", "method": {"name": "r²SCAN, with Löwdin's projections of the states", "program": "our DFT code", "known_error": "In our tests on 61 crystals, our DFT code and VASP agreed within 0.05 eV on a centre and 1 point on a share nine times in ten, but another choice of orbitals often changes a share by 10 to 60% of itself, and typically moves a centre by 0.1 eV, or by 0.3 for an early metal's d and 0.7 for a metal's p."}, "notes": ["Our DFT code projects the states on free atoms' orbitals, made orthogonal by Löwdin's method, and our own script averages over energy, so counts and shares are approximate.", "A shell's centre is the mean energy of the middle 80% of its filled states, over all its element's atoms, and its marks are the means around their 10% and 90% points. Its count includes its share of the bonds, so a formally empty shell has one too.", "In our tests against measurement (in arXiv:1505.05245 and arXiv:2007.11150), r²SCAN put the d states of Zn and Cd 1.6 to 3.2 eV too high.", "Energies are from the Fermi level, and states are counted down to −17 eV. A shell may have gaps between its marks, so its centre is a mean and needn't be a level. Weight in a distant band can pull a mark far out, and the centre too.", "Densities of states are of both spins, and are converged to about 5%, except beside narrow peaks and in dips. Those at the Fermi level are averaged over about 0.1 eV, so beside a steep edge they take in its tail.", "The rest of the states lies in shells that aren't named, such as most elements' outer s, or in no orbital, as between the atoms. Most metals' empty p shells aren't projected on, so their neighbours' counts and shares take in part of that weight.", "The empty d shell of Ba is projected on for the shares, and not for the counts.", "The d shell of Ba is wide enough to take in part of the neighbours' states, so its weight at the Fermi level can be too high.", "These states are calculated without spin–orbit coupling, which would split Ba 5p."], "values": {"filled_shells": {"Ba 5p": {"electrons_per_atom": 5.9, "centre_eV": -13.68, "lower_mark_eV": -14.3, "upper_mark_eV": -12.7}, "Zn 3d": {"electrons_per_atom": 10.0, "centre_eV": -7.55, "lower_mark_eV": -8.0, "upper_mark_eV": -7.2}, "Ga 4s": {"electrons_per_atom": 1.6, "centre_eV": -6.17, "lower_mark_eV": -9.1, "upper_mark_eV": -2.4}, "Ga 4p": {"electrons_per_atom": 3.3, "centre_eV": -2.55, "lower_mark_eV": -7.2, "upper_mark_eV": -0.5}}, "states_at_the_fermi_level_per_eV_per_atom": 0.26, "mean_states_per_eV_per_atom_in_ranges_from_the_fermi_level": {"−1.5 to 0 eV": 0.41, "−0.3 to 0 eV": 0.31, "0 to 0.3 eV": 0.21, "0 to 1.5 eV": 0.27}, "shares_at_the_fermi_level_percent": {"Ga 4p": 53, "Ba 5d": 23, "Ga 4s": 3, "Zn 3d": 2, "the rest": 19}, "states_at_the_fermi_level_per_eV_per_atom_of_its_element": {"Ba 5d": 0.36, "Zn 3d": 0.01, "Ga 4s": 0.023, "Ga 4p": 0.42}}, "structure": {"cell": {"a": 17.291, "b": 4.291, "c": 7.251, "beta": 114.65}, "sites": [["Ba", "4i", 0.1101, 0, 0.1239], ["Zn", "4i", 0.0768, 0, 0.6039], ["Zn", "4i", 0.3196, 0, 0.1298], ["Zn", "4i", 0.3298, 0, 0.4971], ["Ga", "4i", 0.2355, 0, 0.7281], ["Ga", "4i", 0.4982, 0, 0.308]], "relaxed_in": "r²SCAN", "starting_structure": "a calculated one from the Alexandria database"}, "ground_state": {"method": "r²SCAN", "program": "our DFT code", "energy_above_hull_meV_per_atom": 109, "magnetic_order": "none"}, "notes_on_the_results": {"notes": ["Within 1.5 eV of the Fermi level the density of states, per eV and atom and averaged over about 0.1 eV, is highest (0.53) at the lower end of that range. Within 1.5 eV of the Fermi level it is lowest (0.19) at +0.60 eV."]}, "run_times": {"this_property": ["Our DFT code, r²SCAN single point with density of states, 2 runs (12 atoms, 486 k-points, 2,560-point k-mesh for the density of states): 75 s to 2.3 min each on 16 vCPUs.", "Of these, the runs added for the analysis of the shells (methods run: r²SCAN) used 20 vCPU-minutes.", "Of these, the runs added for the analysis of the Fermi level (methods run: r²SCAN) used 37 vCPU-minutes.", "A calculation may also rest on runs that weren't added for it."]}}